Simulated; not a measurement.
{"formula": "Cu2ZnAl", "space_group": "P4/mmm", "property": "plasma frequency and Fermi velocity", "method": {"name": "r²SCAN", "program": "The DFT code and BoltzTraP2 26.3.1", "known_error": "In our tests on 28 metals, its plasma frequencies missed the measured ones by 13% in the median and were mostly too high, most of all in the magnets Fe and FeSn, at 1.7 and 2.6 times the measured."}, "notes": ["BoltzTraP2 interpolated the bands from 584 irreducible k-points. The sums over the Fermi surface are at 300 K, without spin–orbit coupling. The plasma frequency is Drude's, unscreened. All electrons are taken to have one mean free path λ, which isn't calculated. Correlations that make electrons heavier are left out."], "values": {"plasma_frequency_eV": 8.13, "rms_fermi_velocity_1e5_m_per_s": 13.5, "resistivity_times_mean_free_path_1e-16_ohm_m2": 10.2, "lowest_plasma_frequency_eV": 8.05, "highest_plasma_frequency_eV": 8.17, "resistivity_times_mean_free_path_along_best_axis_1e-16_ohm_m2": 10.0, "resistivity_times_mean_free_path_along_worst_axis_1e-16_ohm_m2": 10.6}, "structure": {"cell": {"a": 4.135, "c": 2.956}, "sites": [["Cu", "2e", 0, 0.5, 0.5], ["Zn", "1a", 0, 0, 0], ["Al", "1c", 0.5, 0.5, 0]], "relaxed_in": "r²SCAN", "starting_structure": "a calculated one from the Alexandria database"}, "ground_state": {"method": "r²SCAN", "program": "dft", "energy_above_hull_meV_per_atom": 10, "magnetic_order": "none"}, "notes_on_the_results": {"notes": ["The plasma frequency is 8.17 eV in the ab plane and 8.05 along c, with a root mean square of 8.13. On their own k-mesh, these sums have 0.18 states per eV and atom at the Fermi level.", "The resistivity times λ is 10.0 × 10⁻¹⁶ Ω m² in the ab plane and 10.6 along c, with a harmonic mean of 10.2.", "The remaining notes are on the crystal's structure and ground state.", "The crystal's relaxation began in space group Cmmm with 4 atoms in the primitive cell, and ended within 0.03 Å of the higher symmetry of space group P4/mmm."]}, "run_times": {"this_property": ["r²SCAN single point with band energies, 3 runs (4 atoms, 900 k-points): from 13 s (bands at 240 k-points) to 17 s (bands at 584 k-points) on 4 vCPUs (Intel Xeon), summing to 44 s.", "BoltzTraP2, band interpolation and Boltzmann transport, 2 runs (4 atoms, 2 bands): 8 s (240 irreducible k-points) and 8 s (584 irreducible k-points) on 4 vCPUs (AMD EPYC).", "Together these used 4.0 vCPU-minutes."]}}